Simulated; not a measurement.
{"series": "Ge in place of B at the dislocations of BP", "what_changes": "the dislocation", "about": "These values are gathered from the members' own records, and the series may have further members that aren't given here. A pair of members is compared in the methods that have both. The methods disagree on it if two put it in opposite orders, each by more than any stated margin, and it's otherwise too close to tell if one is within that margin. Signs are counted likewise. A percentage is null where the mean size is within the margin. Agreement between methods doesn't show that they're right.", "quantities": [{"quantity": "the binding energy at the best place found, with the Fermi level at mid-gap unless a note says otherwise, in eV (positive for attraction)", "methods_and_checks": ["Plane-wave PAW DFT, on periodic arrays of dislocations 1 to 4 nm apart. r²SCAN relaxed the structures, and the other methods are single points. This kind of calculation missed its small check against measurements. In Si, r²SCAN binds neutral O 44% and neutral B 90% more strongly than measured, and neutral Au 53% more weakly, though measurements average over sites. A weaker check of sites, mostly against images of nitride alloys, passed with 9 of 10: in eight cases in GaN, AlN and diamond (four from one experiment) r²SCAN puts the solute on the observed side of the core, as its size alone would, and in GaN it picks the dislocation that gathers more Al, but not the one that gathers more Mg. Binding energies in other hosts, and the charge levels, are unchecked."], "members": [{"member": "30° Shockley partial (B core)", "note": "Its charge is +1 at the core and +1 in the perfect crystal. Its record lists doubts.", "r²SCAN": 1.14, "HSE06": 1.16, "dielectric-dependent r²SCAN hybrid": 1.16}, {"member": "30° Shockley partial (P core)", "note": "Its charge is +1 at the core and +1 in the perfect crystal. Its record lists doubts."}]}]}